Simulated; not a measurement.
{"formula": "Ba2MnSbSe5", "space_group": "Cmc2_1", "property": "band gap", "method": {"name": "HSE06, without phonons or spin–orbit coupling", "program": "dft", "known_error": "In our tests HSE06 left no gap in two magnets that are measured to have one of about 1 eV or more."}, "notes": ["The calculation keeps the crystal's symmetry, so it could miss a gap that needs orbitals or charges to order, or atoms to pair.", "The remaining notes are on the crystal's structure and ground state.", "Without a U, r²SCAN+rVV10 can turn an insulating sulfide or selenide with moments into a metal, as r²SCAN did GaV₄S₈ in our tests, though most such metals had no gap in HSE06 either.", "r²SCAN+rVV10 can give a metal moments that are too large, or that the real one lacks, and can choose the wrong order."], "values": {"band_gap_eV": 0.0}, "structure": {"cell": {"a": 4.326, "b": 18.54, "c": 13.016}, "sites": [["Ba", "4a", 0, 0.1146, 0], ["Ba", "4a", 0, 0.1293, 0.3651], ["Mn", "4a", 0, 0.4487, 0.2653], ["Sb", "4a", 0, 0.2052, 0.662], ["Se", "4a", 0, 0.0259, 0.6822], ["Se", "4a", 0, 0.2902, 0.0201], ["Se", "4a", 0, 0.3168, 0.3154], ["Se", "4a", 0, 0.3451, 0.6808], ["Se", "4a", 0, 0.4928, 0.9304]], "relaxed_in": "r²SCAN+rVV10", "starting_structure": "a calculated one from the Alexandria database"}, "ground_state": {"method": "r²SCAN+rVV10", "program": "dft", "energy_above_hull_meV_per_atom": 52, "band_gap_eV": 0.0, "band_gap_with_spin_orbit_eV": 0.0, "magnetic_order": "ferromagnetic"}, "notes_on_the_results": {"notes": ["It isn't counted as a half-metal in HSE06: the minority spin has a gap of 1.75 eV, but the Fermi level lies at or beyond its lower edge."]}, "run_times": {"this_property": ["HSE06 single point with band energies, 2 runs (18 atoms, 40 k-points, bands at 14 k-points, spin-polarised): 3.4 to 3.7 min each on 32 vCPUs (AMD EPYC).", "PBEsol+U single point, 2 runs (18 atoms, 10 k-points, spin-polarised): 20 to 24 s each on 4 vCPUs (AMD EPYC).", "PBEsol+U search for the lowest filling of the orbitals (18 atoms, 10 k-points, spin-polarised, light settings): 51 s on 4 vCPUs (AMD EPYC).", "Together these used 3.9 vCPU-hours."]}}